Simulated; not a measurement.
{"material": "A free film of monoclinic (P2₁/c) ZrO2 with (001) faces, 6 layers of cations thick, in a 2×1 cell, at its crystal's own lattice, bare, doped with 1 × (1 Mg for Zr and 1 O vacancy) in the cell", "series": ["A free film of ZrO2, 6 layers of cations thick, with 4 in each, at its crystal's own lattice, doped with 1 × (1 Mg for Zr and 1 O vacancy) in the cell. What changes is the phase and its face.", "A free film of monoclinic (P2₁/c) ZrO2 with (001) faces, 6 layers of cations thick, in a 2×1 cell, at its crystal's own lattice, bare, doped with 1 × (a dopant's neutral group) in the cell. What changes is the dopant.", "A free film of a compound in the phase monoclinic (P2₁/c) with (001) faces, 6 layers of cations thick, in a 2×1 cell, at its crystal's own lattice, bare, doped with 1 × (1 Mg for the host's cation and 1 O vacancy) in the cell. What changes is the compound."], "method": "Plane-wave PAW DFT in VASP 6.6.1, with static nuclei and a 600 eV cutoff, on a neutral periodic film of Zr23MgO47 with 14 Å of vacuum and a dipole correction. It was cut from the crystal's r²SCAN+rVV10 structure (indexed on a cell of 5.130, 5.234 and 5.291 Å at 90.0°, 99.1° and 90.0°), with a face of 10.259 × 5.234 Å at 90.0°. Energies are on a 1×2 k-mesh that is shifted off Γ. Levels are on a 1×2 one with Γ, which can miss a band's edge, and so are HSE06's energies, as differences from r²SCAN+rVV10's. One-shot HSE06 is HSE06's energy and levels on r²SCAN+rVV10's orbitals, without self-consistency. There is no vibrational energy, substrate or electrode. The cell has 24 cation sites, 4 in each layer, so the dopants aren't dilute. At each depth the learned potential PET-MAD, with an electrostatic term of ours, searched their sites and surroundings, from the undoped film's r²SCAN+rVV10 structure. The dopants stay in the named layers of cations, or for an anion beside them, and anything that only balances their charge may lie about a layer further. The middle is only 2 layers under a face's, so it isn't the bulk. It is both central layers, which dopants may share, so the sign of the vacuum's step there can depend on which the search took. r²SCAN+rVV10 relaxed the lowest few, with every atom free and steps from PET-MAD, and the other functionals' values are single points on the lowest that keeps the phase, or failing that the lowest. For the solution energy the undoped film takes up 1 cation of rock-salt MgO and gives off 1 cation of monoclinic ZrO2. By our own mark, a doped film keeps its phase if the bonds of the half of its cations that lie furthest from the dopants are, as vectors, within 0.16 Å of the undoped film's on average.", "known_errors": ["r²SCAN+rVV10's segregation energies, against 4 estimated from annealed surfaces (Y in ZrO2 and Al2O3, Ca in MgO and Mg in Al2O3): 143% off on average (our mark is 50%), and 3 are too large in size; 4 of 4 have the right sign. This missed our marks. Their trends across dopants, and the solution energies, are unchecked.", "The crystals' ionisation energies in HSE06, one-shot or self-consistent, against 9 from photoemission on oxides and GaN: 7% off on average (our mark is 10%), and 3 are too large in size; the changes between them are 71% off (mark 50%), and 24 of 27 go the right way. This missed our marks.", "A search with twice the effort, from another seed, found a lower form, by over 0.05 eV a cell, in 3 of 35 of the dopants' depths that keep their phase. The largest gain was 1.05 eV a cell, or 70% of their mean solution energy.", "In PBEsol, Quantum ESPRESSO's energies for each area differ from VASP's by 1.1% on average, in 82 of our bare films.", "On average over the 319 of our bare ZrO2 films that had both, one-shot HSE06 differs from self-consistent HSE06 by 0.2% in the energy for each area, +0.05 eV (+0.6%) in the ionisation energy and +0.12 eV (+2.4%) in the gap.", "A dopant's own empty level may be further off. One-shot gaps are wider than self-consistent ones by 10% in TiO2, 32% in CeO2, and within 5% of them in our other compounds that had both.", "A doped film often has several nearly tied forms, and which is lowest can change the vacuum's step by 1 eV, or as much as its whole size."], "doubts": ["Some of these results are doubtful; see the notes after them."], "thickness_at_the_crystal's_density_nm": 1.57, "segregation_energy_eV_per_Mg": {"about": "The film's energy with the dopants there, over that with them in its middle.", "in the top layer": {"r²SCAN+rVV10": -1.428, "r²SCAN": -1.373, "PBEsol": -1.253, "LDA": -1.397, "one-shot HSE06": -1.37, "methods_agree_on_the_sign": "yes"}, "in the second layer": {"r²SCAN+rVV10": -0.516, "r²SCAN": -0.544, "PBEsol": -0.486, "LDA": -0.469, "one-shot HSE06": -0.633, "methods_agree_on_the_sign": "yes"}}, "about_the_edges": "Against the vacuum beside each face. The film's own edges are its last filled and first empty levels, wherever in the film they lie.", "the_undoped_film's_own_edges_eV": {"r²SCAN+rVV10": {"top": {"ionisation_energy": 8.11, "electron_affinity": 3.84}, "bottom": {"ionisation_energy": 8.11, "electron_affinity": 3.84}, "gap": 4.27}, "one-shot HSE06": {"top": {"ionisation_energy": 8.86, "electron_affinity": 3.36}, "bottom": {"ionisation_energy": 8.87, "electron_affinity": 3.37}, "gap": 5.5}}, "about_the_sites": "Coordinations are Hoppe's effective ones, with their weighted bond lengths, and charges are Bader's. A vacancy's place is the undoped film's O site that is left over when the others are paired with the doped film's anions. Those often move so that two or more sites share the vacancy, and another of them, a few Å away, could then as well have been given.", "with_the_dopants": {"in the top layer": {"search": "PET-MAD relaxed 581 starts, of which 0 left the phase, and r²SCAN+rVV10 relaxed 3. Of PET-MAD's starts, 9 came from the forms that like dopants or hosts take. The others ended +0.10 and +0.18 eV from this one.", "r²SCAN+rVV10_change_in_the_bonds_far_from_them_A": 0.02, "that_change_in_each_layer_from_the_top_A": [0.49, 0.23, 0.06, 0.03, 0.01, 0.01], "solution_energy_eV_per_Mg": {"r²SCAN+rVV10": 0.088, "r²SCAN": 0.093, "PBEsol": 0.104, "LDA": 0.054, "one-shot HSE06": 0.094, "methods_agree_on_the_sign": "yes"}, "change_from_the_undoped_film_in_the_top's_vacuum_over_the_bottom's_eV": {"PBEsol": -0.53, "LDA": -0.53}, "the_film's_own_edges_eV": {"r²SCAN+rVV10": {"top": {"ionisation_energy": 7.25, "electron_affinity": 3.25}, "bottom": {"ionisation_energy": 7.83, "electron_affinity": 3.82}, "gap": 4.0}, "one-shot HSE06": {"top": {"ionisation_energy": 8.01, "electron_affinity": 2.77}, "bottom": {"ionisation_energy": 8.58, "electron_affinity": 3.34}, "gap": 5.24}}, "r²SCAN+rVV10_sites": [{"what": "Mg", "depth_under_the_top_layer_A": 0.13, "coordination": 3.8, "bond_A": 1.97, "bader_charge_e": 1.67}, {"what": "O vacancy", "depth_under_the_top_layer_A": -1.15, "distances_to_those_before_A": [2.38]}]}, "in the second layer": {"search": "PET-MAD relaxed 696 starts, of which 30 left the phase, and r²SCAN+rVV10 relaxed 3. Of PET-MAD's starts, 22 came from the forms that like dopants or hosts take. The others ended +0.09 and +0.37 eV from this one.", "r²SCAN+rVV10_change_in_the_bonds_far_from_them_A": 0.03, "that_change_in_each_layer_from_the_top_A": [0.53, 0.64, 0.14, 0.05, 0.03, 0.02], "solution_energy_eV_per_Mg": {"r²SCAN+rVV10": 1.0, "r²SCAN": 0.921, "PBEsol": 0.871, "LDA": 0.982, "one-shot HSE06": 0.832, "methods_agree_on_the_sign": "yes"}, "change_from_the_undoped_film_in_the_top's_vacuum_over_the_bottom's_eV": {"PBEsol": -0.11, "LDA": -0.11}, "the_film's_own_edges_eV": {"r²SCAN+rVV10": {"top": {"ionisation_energy": 8.0, "electron_affinity": 3.68}, "bottom": {"ionisation_energy": 8.12, "electron_affinity": 3.8}, "gap": 4.32}, "one-shot HSE06": {"top": {"ionisation_energy": 8.75, "electron_affinity": 3.2}, "bottom": {"ionisation_energy": 8.87, "electron_affinity": 3.32}, "gap": 5.55}}, "r²SCAN+rVV10_sites": [{"what": "Mg", "depth_under_the_top_layer_A": 3.09, "coordination": 4.8, "bond_A": 2.009, "bader_charge_e": 1.68}, {"what": "O vacancy", "depth_under_the_top_layer_A": 1.42, "distances_to_those_before_A": [2.97]}]}, "in the middle": {"search": "PET-MAD relaxed 688 starts, of which 116 left the phase, and r²SCAN+rVV10 relaxed 4. Of PET-MAD's starts, 16 came from the forms that like dopants or hosts take. The others ended -0.41 (out of the phase), -0.10 (out of the phase) and -0.10 (out of the phase) eV from this one.", "r²SCAN+rVV10_change_in_the_bonds_far_from_them_A": 0.13, "that_change_in_each_layer_from_the_top_A": [0.24, 0.3, 0.5, 0.24, 0.07, 0.03], "solution_energy_eV_per_Mg": {"r²SCAN+rVV10": 1.516, "r²SCAN": 1.466, "PBEsol": 1.357, "LDA": 1.451, "one-shot HSE06": 1.464, "methods_agree_on_the_sign": "yes"}, "change_from_the_undoped_film_in_the_top's_vacuum_over_the_bottom's_eV": {"PBEsol": 0.23, "LDA": 0.23}, "the_film's_own_edges_eV": {"r²SCAN+rVV10": {"top": {"ionisation_energy": 8.1, "electron_affinity": 4.17}, "bottom": {"ionisation_energy": 7.85, "electron_affinity": 3.92}, "gap": 3.93}, "one-shot HSE06": {"top": {"ionisation_energy": 8.87, "electron_affinity": 3.7}, "bottom": {"ionisation_energy": 8.62, "electron_affinity": 3.45}, "gap": 5.17}}, "r²SCAN+rVV10_sites": [{"what": "Mg", "depth_under_the_top_layer_A": 5.01, "coordination": 4.9, "bond_A": 2.041, "bader_charge_e": 1.69}, {"what": "O vacancy", "depth_under_the_top_layer_A": 5.78, "distances_to_those_before_A": [2.3]}]}}, "r²SCAN+rVV10_structure_with_the_dopants_in_the_top_layer": {"cell_A": [[10.259, 0.0, 0.0], [0.0, 5.234, 0.0], [0.0, 0.0, 29.3]], "fractional_positions": {"O": "0.7059 0.7600 0.7618; 0.5104 0.2537 0.7567; 0.9708 0.1912 0.7514; 0.4320 0.7194 0.7039; 0.9353 0.6938 0.7029; 0.2358 0.2284 0.6886; 0.7358 0.2775 0.6881; 0.1846 0.7181 0.6726; 0.7056 0.7824 0.6709; 0.4917 0.2805 0.6630; 0.9935 0.2721 0.6572; 0.4715 0.8015 0.6135; 0.9711 0.7920 0.6125; 0.2771 0.2509 0.5969; 0.7754 0.2543 0.5955; 0.2385 0.7443 0.5853; 0.7373 0.7443 0.5831; 0.5413 0.2047 0.5677; 0.0457 0.1866 0.5675; 0.0117 0.6896 0.5230; 0.5132 0.7004 0.5221; 0.3187 0.2446 0.5058; 0.8183 0.2430 0.5054; 0.2778 0.7523 0.4961; 0.7803 0.7517 0.4931; 0.0854 0.2965 0.4775; 0.5842 0.2957 0.4769; 0.0543 0.7921 0.4308; 0.5612 0.7836 0.4302; 0.8581 0.2507 0.4162; 0.3598 0.2438 0.4161; 0.3195 0.7363 0.4074; 0.8218 0.7471 0.4023; 0.1216 0.2004 0.3878; 0.6206 0.2195 0.3863; 0.1214 0.7321 0.3364; 0.6195 0.7824 0.3327; 0.8894 0.2558 0.3296; 0.3759 0.1794 0.3269; 0.3796 0.6895 0.3223; 0.8755 0.7617 0.3115; 0.1594 0.2828 0.2945; 0.6524 0.3343 0.2925; 0.1024 0.7802 0.2454; 0.3910 0.8347 0.2404; 0.6702 0.8279 0.2394; 0.9005 0.2827 0.2382", "Zr": "0.8201 0.9763 0.7264; 0.5914 0.5189 0.7239; 0.0739 0.4224 0.7124; 0.3459 0.5461 0.6449; 0.8417 0.5451 0.6399; 0.1321 0.0188 0.6294; 0.6213 0.0553 0.6290; 0.3880 0.9560 0.5520; 0.8896 0.9529 0.5510; 0.1673 0.4507 0.5396; 0.6679 0.4572 0.5376; 0.4285 0.5394 0.4619; 0.9306 0.5351 0.4607; 0.2079 0.0345 0.4488; 0.7099 0.0427 0.4476; 0.4690 0.9517 0.3722; 0.9740 0.9551 0.3696; 0.2549 0.4383 0.3582; 0.7407 0.4765 0.3572; 0.2485 0.9280 0.2820; 0.0087 0.5113 0.2774; 0.7842 0.0645 0.2730; 0.5352 0.6466 0.2726", "Mg": "0.3982 0.0764 0.7148"}}, "notes_on_the_results": {"doubts": ["The film with the dopants in the middle is only metastable. Another, in which the bonds far from them change by 0.35 Å, lies 0.41 eV a cell lower in r²SCAN+rVV10. No barrier towards the lower film was calculated, so this one may only rest on a shoulder on the way there.", "The undoped film may have such a lower form too, whether or not its own record has found one, so this doesn't show that the dopants cause it."]}, "run_times": ["a crystal's r²SCAN+rVV10 relaxation in VASP, with steps from PET-MAD, 10 runs (12 to 24 atoms): 274 to 1,537 s each on 16 vCPUs (AMD EPYC, Intel Xeon).", "a search of the faces with the learned potential PET-MAD, 4 runs (36 to 72 atoms): 185 to 308 s each on 16 vCPUs (AMD EPYC, Intel Xeon).", "a film's r²SCAN+rVV10 relaxation in VASP, with steps from PET-MAD, 14 runs (36 to 72 atoms): 556 to 2,081 s each on 16 vCPUs (AMD EPYC, Intel Xeon).", "a crystal's r²SCAN+rVV10 relaxation in VASP, with steps from PET-MAD, 3 runs (2 to 12 atoms): 70 to 446 s each on 8 vCPUs (AMD EPYC, Intel Xeon).", "a search of the dopants' sites with the learned potential PET-MAD, 12 runs (71 atoms): 201 to 895 s each on 32 vCPUs (AMD EPYC, Intel Xeon).", "a search of the dopants' sites with the learned potential PET-MAD, 11 runs (71 atoms): 17 to 102 s each on 8 vCPUs (AMD EPYC, Intel Xeon).", "a film's single points in VASP, in r²SCAN+rVV10, r²SCAN, PBEsol and the LDA, with Bader's charges by critic2, 4 runs (71 to 72 atoms): 1,791 to 2,093 s each on 16 vCPUs (AMD EPYC, Intel Xeon).", "a film's one-shot HSE06 single point in VASP, after one in r²SCAN+rVV10, 4 runs (71 to 72 atoms): 775 to 1,255 s each on 16 vCPUs (AMD EPYC, Intel Xeon).", "a crystal's single points in VASP, in r²SCAN+rVV10, r²SCAN, PBEsol and the LDA, with Bader's charges by critic2, 2 runs (2 to 24 atoms): 78 to 558 s each on 8 vCPUs (AMD EPYC).", "a crystal's one-shot HSE06 single point in VASP, after one in r²SCAN+rVV10 (24 atoms): 138 s on 16 vCPUs (AMD EPYC).", "a crystal's one-shot HSE06 single point in VASP, after one in r²SCAN+rVV10, 2 runs (2 to 12 atoms): 25 to 197 s each on 8 vCPUs (AMD EPYC).", "a crystal's single points in VASP, in r²SCAN+rVV10, r²SCAN, PBEsol and the LDA, with Bader's charges by critic2 (12 atoms): 179 s on 16 vCPUs (AMD EPYC)."]}